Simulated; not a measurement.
{"material": "amorphous SiO₂/largely crystalline HfO₂ with an oxide layer of 50% Na and 50% Zr", "family": "dipole layers between amorphous silica and largely crystalline hafnia", "design": {"dopant": "Zr", "codopant": "Na", "share": 50}, "added_cations_1e14_per_cm2": {"Na": 3.63, "Zr": 3.63}, "method": "Learned potentials made this structure. NEP89 quenched the two films, and PET-MAD relaxed them, and then, with every mass set to 25 u, melted the middle of the stack at 5000 K, held it at 3200 K for 4.5 ps, cooled it to 1400 K in 9 ps and then to 100 K, and relaxed it. r²SCAN at 500 eV (PAW, Γ point, dipole correction) then relaxed it for up to 12 steps, towards 0.12 eV/Å. Atoms tagged 0 stayed where the potentials put them, and those tagged 2 moved as one body. The undoped stacks' and crystalline oxides' values were calculated beforehand in the DFT code, with the same PAW files. A threshold shift is the vacuum step of a blank, which is the same stack with a layer of HfO₂, less this stack's.", "check_against_measurements": "This method missed its check: for six elements, differences between mean shifts were 0.32 V off, where 0.25 was allowed and predicting no change gives 0.44. That supports a large change's direction, and not its size. The other quantities are unchecked. No measured shift was compared for Na. No measured shift was compared for Zr.", "limits": "There is no silicon channel, gate metal or fixed charge, and the layer was put at the interface by hand. The potentials have no explicit long-range electrostatics. PET-MAD's energies favour large dipoles more than r²SCAN's do, so it probably exaggerates differences between layers. The slab's free faces can set its gap. The melt's height is fixed by an assumed volume for each oxide, which the added thickness mostly repeats.", "note": "This is one small glass. Its step scatters from glass to glass by 0.6 to 1.2 V, depending on the layer, so only the mean of many is a prediction. A state's shares are as the DFT code divides it among the atoms, and another division would give other shares.", "zero_of_the_shifts": "The blank only adds HfO₂ to HfO₂, which should shift nothing, yet its vacuum step lies 0.26 ± 0.05 V from that of the stack with no layer, for an unknown cause. So the zero of these shifts is unsure by about that much, and those from the blank were mostly more negative than the measured ones.", "threshold_shift_of_all_cells_V": {"mean": -0.966, "standard_error": 0.083, "cells": 127, "mean_from_the_stack_with_no_layer": -0.701}, "r2SCAN": {"vacuum_step_hafnia_less_silica_eV": 0.066, "slab_gap_eV": 4.084, "highest_filled_state_shares": {"Si": 0.0, "O": 0.95, "Hf": 0.05, "Na": 0.0, "Zr": 0.0}, "lowest_empty_state_shares": {"Si": 0.19, "O": 0.65, "Hf": 0.01, "Na": 0.13, "Zr": 0.02}, "threshold_shift_V": -2.158, "largest_force_left_eV_per_angstrom": 0.149, "dopants": {"Na": {"effective_coordination_number": 4.29, "oxygen_bond_angstrom": 2.424, "share_of_its_oxygens_on_Si": 0.59, "share_of_its_oxygens_on_Hf": 0.41}, "Zr": {"effective_coordination_number": 5.18, "oxygen_bond_angstrom": 2.075, "share_of_its_oxygens_on_Si": 0.29, "share_of_its_oxygens_on_Hf": 0.65}}, "Si_O_Si_bridges": 43, "oxygens_on_one_Si": 10, "O_O_bonds": 0}, "structure_from_the_learned_potentials": {"cell_angstrom": [10.5, 10.5, 29.0], "elements": "Si O Si Si Si O O O O Si O O Si O O O O O Si O O Si O O Si Si O Si O Si O O O O Si O O Si O Si O O O Si Si O Si Si Si O Si O O O Si O O O O O O O O Si O O O O O Si O O O Hf Hf Hf Hf Hf Hf O Hf O Hf O O O O O Hf Hf O O O O Hf O O O Hf O O O O O Hf O O O O Hf Hf Hf Hf O O O O O O O O Hf O Hf O O O Hf O O O O Hf O O O O Hf O Hf O O Hf O Na O O O Na Zr O O Zr O O Na Zr O Na O O Zr", "tags": "111101100011101111100011001001100010010001111001001111000110010000110111121221211111212122211222211112121211212212112211112112211122112222221222111111111111111111", "positions_angstrom": [[9.995, 8.216, 14.133], [0.402, 7.024, 13.465], [7.853, 9.118, 11.982], [4.407, 7.971, 9.914], [8.864, 7.868, 6.515], [9.859, 2.581, 12.299], [3.707, 9.424, 9.792], [5.533, 2.681, 6.852], [7.373, 4.471, 6.212], [2.384, 2.802, 9.068], [4.63, 7.814, 13.962], [9.277, 4.101, 10.39], [5.423, 4.214, 11.797], [10.433, 10.126, 8.743], [4.328, 7.459, 11.434], [9.196, 1.465, 9.964], [8.288, 8.624, 10.45], [3.235, 1.654, 9.822], [7.512, 7.615, 9.429], [9.747, 3.645, 5.563], [7.304, 3.575, 8.656], [9.928, 2.061, 5.943], [5.744, 5.577, 12.685], [0.187, 4.606, 14.652], [4.35, 5.27, 8.972], [6.373, 3.944, 7.363], [2.363, 5.31, 13.449], [0.784, 9.171, 7.731], [3.167, 4.187, 8.853], [2.167, 1.904, 14.581], [1.883, 2.472, 13.045], [6.188, 0.344, 5.833], [8.029, 0.079, 7.679], [1.421, 7.861, 8.416], [2.826, 3.774, 13.331], [2.064, 2.247, 7.604], [4.922, 0.519, 8.186], [6.15, 1.15, 12.17], [10.311, 8.581, 6.594], [8.949, 4.845, 6.345], [3.718, 6.763, 9.052], [1.784, 6.574, 15.69], [7.505, 0.199, 12.04], [8.413, 4.653, 9.196], [4.298, 0.449, 9.664], [1.906, 10.106, 7.048], [2.13, 1.106, 6.471], [10.028, 2.689, 10.715], [5.07, 1.144, 6.686], [5.334, 5.141, 7.703], [5.354, 7.194, 12.671], [6.668, 8.108, 12.4], [5.355, 0.673, 10.833], [7.753, 6.033, 9.739], [7.746, 10.481, 6.073], [3.649, 1.097, 5.888], [9.071, 6.394, 5.84], [5.232, 4.775, 10.267], [6.334, 2.832, 11.992], [9.815, 1.931, 7.572], [0.899, 1.515, 5.472], [5.936, 2.551, 16.288], [9.45, 4.824, 7.902], [9.256, 0.728, 8.511], [8.181, 7.773, 8.0], [7.981, 8.925, 5.633], [3.961, 3.71, 12.223], [7.864, 4.111, 14.564], [8.751, 1.072, 5.356], [1.107, 5.885, 14.397], [5.956, 8.023, 9.421], [1.017, 2.949, 9.976], [3.787, 3.678, 18.639], [7.177, 9.153, 23.215], [3.729, 5.394, 19.501], [8.927, 6.569, 22.116], [5.424, 1.317, 22.114], [0.367, 10.202, 19.394], [5.425, 6.566, 22.117], [8.298, 5.751, 17.584], [5.261, 2.303, 18.252], [3.806, 0.98, 17.846], [7.376, 5.422, 19.476], [6.502, 3.965, 18.411], [1.924, 10.448, 23.585], [1.909, 6.055, 20.02], [0.18, 5.16, 21.637], [3.589, 8.723, 16.405], [0.176, 9.156, 23.216], [1.925, 6.567, 22.121], [0.172, 10.41, 21.632], [0.269, 6.761, 18.03], [8.564, 9.961, 16.672], [3.674, 10.405, 21.63], [0.176, 3.904, 23.218], [7.177, 2.43, 21.826], [1.923, 2.754, 23.641], [3.157, 3.243, 14.884], [9.09, 7.869, 17.42], [5.943, 9.762, 15.988], [9.15, 9.125, 19.258], [8.927, 8.005, 23.643], [8.965, 1.072, 19.977], [5.425, 10.446, 23.586], [7.276, 9.958, 19.429], [0.177, 7.686, 21.826], [8.944, 6.574, 20.051], [0.452, 3.731, 18.483], [8.924, 10.446, 23.59], [3.641, 10.399, 19.491], [8.927, 1.318, 22.115], [3.676, 9.153, 23.214], [1.951, 7.766, 17.364], [1.925, 8.007, 23.644], [5.242, 9.165, 19.136], [3.65, 6.739, 18.003], [7.178, 10.403, 21.63], [3.675, 7.68, 21.828], [1.909, 1.012, 20.029], [7.196, 8.158, 18.151], [0.421, 9.122, 17.213], [7.22, 0.93, 16.075], [0.175, 2.438, 21.823], [9.339, 2.549, 18.572], [5.512, 6.229, 19.963], [7.176, 7.68, 21.827], [8.922, 5.196, 23.587], [10.286, 0.182, 15.99], [8.757, 1.143, 14.75], [2.867, 0.498, 14.761], [5.426, 2.754, 23.64], [3.672, 5.153, 21.634], [0.038, 5.362, 19.487], [5.309, 1.216, 20.029], [7.173, 5.154, 21.632], [3.675, 2.431, 21.826], [5.424, 5.195, 23.59], [3.674, 3.902, 23.217], [8.927, 2.754, 23.643], [1.923, 1.319, 22.112], [0.156, 1.051, 17.907], [5.426, 8.005, 23.641], [7.176, 3.902, 23.215], [1.925, 5.197, 23.597], [1.217, 5.764, 8.317], [0.746, 1.951, 15.352], [5.45, 0.652, 13.536], [6.99, 0.947, 18.121], [3.893, 5.638, 15.485], [7.144, 4.494, 16.397], [0.406, 9.48, 14.538], [8.824, 4.032, 19.825], [4.405, 9.711, 14.764], [9.178, 7.623, 15.392], [9.161, 8.761, 12.824], [2.045, 2.392, 17.892], [5.327, 7.917, 17.369], [8.563, 2.766, 16.761], [0.295, 8.537, 10.63], [5.863, 6.161, 16.432], [2.112, 9.043, 19.112], [9.477, 3.045, 14.258]]}, "structure_after_r2SCAN": {"cell_angstrom": [10.5, 10.5, 29.0], "elements": "Si O Si Si Si O O O O Si O O Si O O O O O Si O O Si O O Si Si O Si O Si O O O O Si O O Si O Si O O O Si Si O Si Si Si O Si O O O Si O O O O O O O O Si O O O O O Si O O O Hf Hf Hf Hf Hf Hf O Hf O Hf O O O O O Hf Hf O O O O Hf O O O Hf O O O O O Hf O O O O Hf Hf Hf Hf O O O O O O O O Hf O Hf O O O Hf O O O O Hf O O O O Hf O Hf O O Hf O Na O O O Na Zr O O Zr O O Na Zr O Na O O Zr", "tags": "111101100011101111100011001001100010010001111001001111000110010000110111121221211111212122211222211112121211212212112211112112211122112222221222111111111111111111", "positions_angstrom": [[10.165, 8.202, 13.931], [0.624, 7.103, 13.162], [7.905, 9.112, 11.906], [4.424, 7.971, 9.895], [8.864, 7.868, 6.515], [9.935, 2.536, 12.266], [3.742, 9.435, 9.814], [5.533, 2.681, 6.852], [7.373, 4.471, 6.212], [2.384, 2.802, 9.068], [4.646, 7.713, 13.9], [9.287, 4.106, 10.394], [5.611, 4.215, 11.727], [10.433, 10.126, 8.743], [4.387, 7.435, 11.401], [9.182, 1.487, 9.939], [8.308, 8.577, 10.401], [3.241, 1.655, 9.817], [7.506, 7.586, 9.41], [9.747, 3.645, 5.563], [7.304, 3.575, 8.656], [9.928, 2.061, 5.943], [5.931, 5.596, 12.567], [0.4, 4.702, 14.384], [4.35, 5.27, 8.972], [6.373, 3.944, 7.363], [2.584, 5.378, 13.217], [0.784, 9.171, 7.731], [3.167, 4.187, 8.853], [2.227, 1.882, 14.2], [1.987, 2.601, 12.73], [6.188, 0.344, 5.833], [8.029, 0.079, 7.679], [1.421, 7.861, 8.416], [2.967, 3.825, 13.168], [2.064, 2.247, 7.604], [4.922, 0.519, 8.186], [6.315, 1.191, 12.136], [10.311, 8.581, 6.594], [8.949, 4.845, 6.345], [3.718, 6.763, 9.052], [1.966, 6.663, 15.44], [7.6, 0.194, 11.868], [8.42, 4.64, 9.197], [4.324, 0.466, 9.696], [1.906, 10.106, 7.048], [2.13, 1.106, 6.471], [10.042, 2.687, 10.7], [5.07, 1.144, 6.686], [5.334, 5.141, 7.703], [5.43, 7.163, 12.621], [6.681, 8.183, 12.39], [5.315, 0.687, 10.939], [7.742, 6.013, 9.725], [7.746, 10.481, 6.073], [3.649, 1.097, 5.888], [9.071, 6.394, 5.84], [5.277, 4.771, 10.219], [6.545, 2.841, 11.854], [9.815, 1.931, 7.572], [0.899, 1.515, 5.472], [6.188, 2.607, 15.922], [9.45, 4.824, 7.902], [9.256, 0.728, 8.511], [8.181, 7.773, 8.0], [7.981, 8.925, 5.633], [4.217, 3.634, 12.222], [7.97, 4.328, 14.195], [8.751, 1.072, 5.356], [1.326, 5.979, 14.136], [5.961, 8.024, 9.372], [1.006, 2.971, 9.923], [4.047, 3.831, 18.116], [7.337, 9.246, 22.861], [3.879, 5.448, 19.171], [9.087, 6.662, 21.762], [5.584, 1.41, 21.76], [0.445, 10.332, 19.056], [5.585, 6.659, 21.763], [8.398, 5.86, 17.271], [5.481, 2.354, 17.86], [3.985, 1.063, 17.464], [7.536, 5.499, 19.134], [6.877, 3.861, 18.136], [2.084, 10.541, 23.231], [2.068, 6.15, 19.662], [0.34, 5.253, 21.283], [3.566, 8.891, 16.223], [0.336, 9.248, 22.862], [2.085, 6.66, 21.767], [0.332, 10.502, 21.278], [0.37, 6.796, 17.711], [8.574, 9.831, 16.18], [3.834, 10.498, 21.276], [0.336, 3.996, 22.864], [7.337, 2.523, 21.472], [2.083, 2.847, 23.287], [3.188, 3.193, 14.698], [9.166, 7.898, 17.164], [5.97, 9.549, 15.721], [9.221, 9.252, 18.929], [9.087, 8.097, 23.289], [9.071, 1.202, 19.622], [5.585, 10.538, 23.232], [7.351, 10.066, 19.098], [0.337, 7.779, 21.472], [9.097, 6.664, 19.69], [0.617, 3.766, 18.2], [9.084, 10.539, 23.236], [3.755, 10.506, 19.138], [9.087, 1.411, 21.762], [3.836, 9.246, 22.86], [2.01, 7.84, 17.165], [2.085, 8.1, 23.29], [5.328, 9.244, 18.818], [3.732, 6.806, 17.7], [7.338, 10.496, 21.276], [3.835, 7.772, 21.474], [2.044, 1.135, 19.645], [7.277, 8.173, 17.921], [0.483, 9.215, 16.999], [7.135, 0.75, 15.545], [0.335, 2.53, 21.469], [9.41, 2.71, 18.21], [5.652, 6.28, 19.581], [7.337, 7.773, 21.473], [9.083, 5.288, 23.234], [10.298, 0.204, 15.71], [8.799, 1.244, 14.561], [2.982, 0.491, 14.127], [5.586, 2.846, 23.286], [3.832, 5.246, 21.28], [0.201, 5.41, 19.178], [5.528, 1.279, 19.641], [7.333, 5.247, 21.278], [3.835, 2.523, 21.473], [5.584, 5.288, 23.236], [3.834, 3.995, 22.864], [9.087, 2.847, 23.289], [2.083, 1.412, 21.758], [0.158, 1.152, 17.546], [5.586, 8.098, 23.287], [7.336, 3.994, 22.862], [2.085, 5.29, 23.243], [1.239, 5.753, 8.364], [0.863, 1.887, 15.03], [5.856, 0.744, 13.638], [7.153, 0.939, 17.627], [3.834, 5.227, 15.831], [7.306, 4.557, 16.055], [0.547, 9.487, 14.326], [9.027, 4.147, 19.543], [4.34, 9.602, 14.582], [9.411, 7.508, 15.156], [9.228, 8.761, 12.712], [2.193, 2.465, 17.494], [5.45, 7.929, 17.11], [8.955, 3.205, 16.328], [0.407, 8.439, 10.679], [5.936, 6.131, 16.244], [2.22, 9.151, 18.84], [9.568, 3.207, 14.202]]}, "run_times": ["melt and quench of 2 cells with the learned potential PET-MAD, 64 runs (162 atoms): 2,088 to 6,656 s each on 4 vCPUs (AMD EPYC, Intel Xeon).", "r²SCAN relaxation, 127 runs (162 atoms): 109 to 982 s each on 16 vCPUs (AMD EPYC, Intel Xeon).", "HSE06 single point, 4 runs (162 atoms): 477 to 1,001 s each on 16 vCPUs (AMD EPYC, Intel Xeon)."]}